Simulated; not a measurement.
{"formula": "Sr5Fe4MoO15", "space_group": "C2/m", "property": "relaxed structure and formation energy", "method": {"name": "r²SCAN+U (U = 2.5 eV on Fe and 2.7 eV on Mo)", "program": "dft", "known_error": "On oxides and halides with a U in our tests, it missed measured formation enthalpies by 0.03 eV per atom and volumes by 1% on average. Its competing phases and elements may have used any of our builds. Put on one zero, their energies agreed within 0.13 meV per atom in nine of ten, but about one magnetic run in fifty ended in another state."}, "notes": ["A learned potential took the relaxation's first steps, and DFT finished it. No distortion of lower symmetry was looked for, except any that an order of spins or orbitals brings, so the crystal may be unstable against one.", "The hull is built from a list of measured and predicted phases of these elements, in the same method. Most of those were relaxed by a learned potential and then loosely by DFT, which in a few left the potential's cell as it was.", "The energies of the metals with a U, and of O₂, F₂ and Cl₂, each have a shift that is fitted to measured formation enthalpies.", "A label such as Sr1 counts that element's sites, in the structure's order.", "The formation energy is relative to fcc Sr (ferromagnetic in r²SCAN, unlike the real metal; the moments lower that metal by about 8 meV per Sr atom), Fe's fitted energy, Mo's fitted energy and O₂'s fitted energy.", "Our list of phases has no other structure of this formula, so none was compared.", "The relaxed crystal is itself among the listed phases, one from the Materials Project.", "In our tests on oxides, the gap in r²SCAN with a U missed measured ones by 0.5 eV on average, and was about as often too wide as too narrow.", "r²SCAN+U can choose the wrong magnetic order, or give one to a crystal that really has none."], "caution": "Some of these results are doubtful; see the notes after them.", "structure": {"cell": {"a": 16.565, "b": 5.518, "c": 6.771, "beta": 105.74}, "sites": [["Sr", "2a", 0, 0, 0], ["Sr", "4i", 0.2039, 0, 0.8058], ["Sr", "4i", 0.3946, 0, 0.6026], ["Fe", "4i", 0.2032, 0, 0.2982], ["Fe", "4i", 0.3985, 0, 0.0901], ["Mo", "2c", 0, 0, 0.5], ["O", "2b", 0, 0.5, 0], ["O", "4f", 0.25, 0.25, 0.5], ["O", "4i", 0.0987, 0, 0.4086], ["O", "4i", 0.304, 0, 0.1988], ["O", "8j", 0.0469, 0.2447, 0.6961], ["O", "8j", 0.1495, 0.2461, 0.1025]], "relaxed_in": "r²SCAN+U (U = 2.5 eV on Fe and 2.7 eV on Mo)", "before_relaxation": {"source": "a calculated one from the Materials Project", "space_group": "C2/m", "cell": {"a": 16.803, "b": 5.592, "c": 6.854, "beta": 105.74}, "sites": [["Sr", "2a", 0, 0, 0], ["Sr", "4i", 0.2048, 0, 0.8091], ["Sr", "4i", 0.3935, 0, 0.6034], ["Fe", "4i", 0.2027, 0, 0.2991], ["Fe", "4i", 0.3992, 0, 0.092], ["Mo", "2c", 0, 0, 0.5], ["O", "2b", 0, 0.5, 0], ["O", "4f", 0.25, 0.25, 0.5], ["O", "4i", 0.0987, 0, 0.4062], ["O", "4i", 0.3032, 0, 0.1998], ["O", "8j", 0.0474, 0.245, 0.6965], ["O", "8j", 0.1501, 0.2467, 0.1034]]}}, "values": {"formation_energy_eV_per_atom": -2.403, "energy_above_hull_meV_per_atom": 11, "band_gap_eV": 0.17, "density_g_per_cm3": 5.56, "volume_Å3_per_atom": 11.91, "magnetic_order": "ferrimagnetic", "kind_of_order_is_decided_in_this_method": false, "net_moment_μB_per_formula_unit": 8.0, "dimensions_of_bonding": 3, "is_polar": false, "nearest_neighbours_Å": {"Fe–O": 1.9, "Mo–O": 1.9, "Sr–O": 2.69}, "neighbours": {"Sr1, Sr2 and Sr3": "12 O at 2.69 to 2.84 Å [SrO₁₂ cuboctahedron]", "Fe1 and Fe2": "6 O at 1.90 to 2.06 Å [FeO₆ octahedron, angles 87 to 93°]", "Mo": "6 O (2 at 1.90 and 4 at 1.91 Å) [MoO₆ octahedron]", "O1, O2, O4 and O6": "2 Fe at 1.90 to 1.96 Å (177 to 180° apart) and 4 Sr at 2.69 to 2.78 Å", "O3 and O5": "1 Mo at 1.90 to 1.91 Å, 1 Fe at 2.05 to 2.06 Å (Mo–O–Fe 178°) and 4 Sr at 2.74 to 2.84 Å"}, "shortest_distances_of_other_pairs_Å": {"Sr–Fe": 3.28, "Sr–Mo": 3.39, "Sr–Sr": 3.77, "Fe–Fe": 3.86, "Fe–Mo": 3.95}, "lowest_mixture_of_other_formulas": [{"formula": "Sr4Fe4O11", "space_group": "Cmmm", "share_of_atoms": 0.76, "formation_energy_eV_per_atom": -2.33, "structure_is_from": "the Materials Project"}, {"formula": "SrMoO4", "space_group": "I4_1/a", "share_of_atoms": 0.24, "formation_energy_eV_per_atom": -2.678, "structure_is_from": "the Materials Project"}], "energy_above_that_mixture_meV_per_atom": 11}, "notes_on_the_results": {"notes": ["Through their 12 O, Sr1 and Sr3 each share faces with 6 Sr, 6 Fe and 2 Mo, and corners with 12 Sr. Through its 12 O, Sr2 shares faces with 6 Sr, 7 Fe and 1 Mo, and corners with 12 Sr. Through its 6 O, Fe1 shares faces with 8 Sr, and corners with 5 Fe (Fe–O–Fe 177 to 180°) and 1 Mo. Through its 6 O, Fe2 shares faces with 8 Sr, and corners with 4 Fe (Fe–O–Fe 177 to 180°) and 2 Mo. Through its 6 O, Mo shares faces with 8 Sr, and corners with 6 Fe.", "The magnetic order is undecided, since the lowest states are too close to rank with confidence.", "In its magnetic order, a distortion shifts atoms by up to 0.08 Å, which is averaged out in the structure that is given. Before that averaging, half of Fe1 has 6 O at 1.86 to 2.07 Å and half has 6 O (3 at 1.95, 2 at 2.03 and 1 at 2.06 Å); half of Fe2 has 6 O (3 at 1.90, 1 at 1.91 and 2 at 2.06 Å) and half has 6 O (1 at 1.90, 3 at 1.96 and 2 at 2.03 Å).", "Occupations of the d shells' natural orbitals, out of 1 for each spin, with U = 2.5 eV on Fe and 2.7 eV on Mo: half of Fe1, majority 1.00 × 2, 0.99, 0.92, 0.79 and minority 0.37, 0.27, 0.17, 0.16 × 2; half of Fe1, majority 1.00 × 2, 0.99, 0.98 × 2 and minority 0.28, 0.26, 0.11 × 3; Fe2, majority 1.00 × 3, 0.97, 0.88 and minority 0.30, 0.27, 0.14 × 2, 0.13; Mo, majority 0.43, 0.42, 0.39 × 2, 0.38 and minority 0.41 × 2, 0.39 × 3.", "The electrons with a U may settle in several states, and this is the lowest that a search found in this cell.", "Whether the band gap is direct is left open, since the calculated cell is nearly 5 copies of a smaller one, whose bands it folds together."]}, "run_times": {"relaxation_and_ground_state": ["The learned potential PET-OMat, first guess at the structure, which DFT may not use (25 atoms): 10 s on 4 vCPUs (AMD EPYC).", "r²SCAN+U single point, 45 runs: from 7 s (25 atoms, 36 k-points, spin-polarised) to 3.0 min (100 atoms, 36 k-points, spin-polarised, light settings) on 16 vCPUs (AMD EPYC), summing to 30 min.", "r²SCAN+U single point, 2 runs (25 atoms, 20 k-points, spin-polarised, light settings): 27 to 30 s each on 4 vCPUs (AMD EPYC).", "r²SCAN+U search for the lowest filling of the orbitals, 3 runs (25 atoms, 9 k-points, spin-polarised, light settings): 22 to 70 s each on 4 vCPUs (AMD EPYC), summing to 1.9 min.", "r²SCAN+U relaxation, 8 runs (spin-polarised): from 39 s (25 atoms, 147 k-points, 5 steps) to 3.6 min (50 atoms, 80 k-points, 8 steps) on 16 vCPUs (AMD EPYC), summing to 16 min.", "r²SCAN+U single point with band energies, 4 runs (25 atoms, 147 k-points, spin-polarised): from 56 s (bands at 15 k-points) to 1.8 min (bands at 141 k-points) on 16 vCPUs (AMD EPYC), summing to 5.0 min.", "Together these used 14 vCPU-hours."]}}